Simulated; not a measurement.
{"formula": "CoPSe", "space_group": "Pbca", "property": "point defect", "of": {"defect": "I on Se's site"}, "method": {"name": "DD-RSH-CAM supercell at one k-point, with the atoms held where r²SCAN left them after a search in PBEsol, and corrected for its size", "program": "VASP 6.6.1, with our DFT code for the band gap and the permittivities, and pydefect 0.10.1 for the correction", "known_error": "Seventeen donors' levels were 0.19 eV from measured ones on average, but the six deeper than 0.1 eV were 0.4 off and the worst 1.7."}, "notes": ["Charges from +1 to −1 were calculated, in a supercell of 96 atoms whose images lie 11.3 Å apart. There, at one mean-value k-point, away from Γ, VASP relaxed ten defect structures with PBEsol, and then, with r²SCAN, the best at each charge that the defect held. A relaxation stops, often at its first step in the second functional, once it is predicted to gain under 4 meV more in the first or 8 meV in the second, and that gain is counted. One that runs out of steps may have up to 50 meV left. The size correction (after Kumagai and Oba) uses a static permittivity of 22 to 23 by axis."], "caution": "Some of these results are doubtful; see the notes after them.", "values": {"stable_charges": null, "transition_levels": null}, "structure": {"cell": {"a": 5.577, "b": 5.659, "c": 11.191}, "sites": [["Co", "8c", 0.0135, 0.1787, 0.1198], ["P", "8c", 0.1264, 0.6807, 0.5648], ["Se", "8c", 0.1184, 0.0703, 0.3237]], "relaxed_in": "r²SCAN", "starting_structure": "a calculated one from the Materials Project"}, "ground_state": {"method": "r²SCAN", "program": "our DFT code", "energy_above_hull_meV_per_atom": 0, "magnetic_order": "none"}, "notes_on_the_results": {"notes": ["VASP then ran DD-RSH-CAM on two of the defect's structures and on the perfect cell, with the atoms held. Those are the states that were stable in r²SCAN or might become so, and the hybrid hasn't tested any other charge. The valence-band top is the perfect cell's highest level, moved by r²SCAN's step from its k-point to the true top, and the gap of 1.7 eV is DD-RSH-CAM's by our DFT code. DD-RSH-CAM's share of exact exchange falls from 100% at short range to 5% at long range, which is the inverse of the crystal's electronic permittivity, and is half way between at 0.3 Å. Where a band edge is made of d levels whose shell isn't full, DD-RSH-CAM's gap can be far too wide: by 1 to 3 eV in the monoxides from MnO to NiO (Liu et al., 2020, J. Phys.: Condens. Matter 32, 015502). In our tests it is 0.7 eV too wide in TiO₂, whose shell is empty, and in LiCoO₂, whose cobalt has no moment, it is 6.5 eV where HSE06 gives 4.2.", "Its levels in DD-RSH-CAM aren't settled, since not every run finished soundly.", "Counting from the valence-band top, the study from r²SCAN's energies, in HSE06's gap of 1.5 eV, has (+1/0) shallow, about 0.039 eV from the conduction-band bottom by a hydrogen-like model.", "These further numbers aren't settled. DD-RSH-CAM has only a state at a charge of +1, and so no level.", "The remaining notes are on the crystal's structure and ground state.", "At its size, the gap in r²SCAN is typically 20 to 40% too narrow, by our tests, and can be under half the real one."]}, "run_times": {"this_property": ["Our DFT code, r²SCAN DFPT permittivity and Born charges with their ground state (24 atoms, 64 k-points, further k-points of its own for the field's response): 2.4 min on 16 vCPUs (Intel Xeon).", "Our DFT code, RPA@r²SCAN dielectric matrix at one q-point with its ground state (24 atoms, 2 k-points, 1,473 empty bands, 150 eV screening cutoff): 75 s on 16 vCPUs (Intel Xeon).", "Our DFT code, DD-RSH-CAM single point (24 atoms, 75 k-points): 12 min on 16 vCPUs (Intel Xeon).", "Our DFT code, DD-RSH-CAM's screened stand-in single point with band energies (24 atoms, 75 k-points, bands at 6 k-points): 8.7 min on 32 vCPUs (Intel Xeon).", "Our DFT code, r²SCAN single point (24 atoms, 24 k-points): 16 s on 4 vCPUs (Intel Xeon).", "Our DFT code, HSE06 single point with band energies (24 atoms, 75 k-points, bands at 6 k-points): 9.3 min on 32 vCPUs (Intel Xeon).", "Our DFT code, r²SCAN single point with band energies (24 atoms, 64 k-points, bands at 4 k-points): 47 s on 4 vCPUs (Intel Xeon).", "Our DFT code, r²SCAN DFPT Γ-point phonons, permittivity and Born charges with their ground state (24 atoms, 64 k-points, further k-points of its own for the field's response): 4.0 min on 16 vCPUs (Intel Xeon).", "pydefect, finite-size charge corrections, 10 runs: 2 to 3 s each on 4 vCPUs (AMD EPYC), summing to 21 s.", "Its runs, timed or not, include those on the perfect crystal, and the semilocal search for the defect's structures."]}}